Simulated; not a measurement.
{"title": "On CuCl₂(001), one Cu atom takes 1 en", "sort": "ligand addition", "process": "A model of a step in thermal atomic layer etching. Materials and reagents are varied systematically, so this pair needn't be a known or workable etch.", "surface": "CuCl₂(001). The reacting atom is one of the top Cu atoms, chosen for its low coordination. It starts with 4 Cl as neighbours, of which no Cl is terminal.", "notation": "Each energy is that of its equation's right side less the left, so it's negative where energy is released. What isn't in square brackets is a gas. en is ethylenediamine.", "series": [{"series": "On chlorides, heavier halides and chlorinated surfaces, a metal atom takes 1 en", "what_changes": "the surface", "here": "CuCl₂(001)"}, {"series": "On CuCl₂(001), one Cu atom takes 1 of a neutral base", "what_changes": "the ligand", "here": "en"}], "method": {"slab": "The slab was cut from the crystal, at r²SCAN+rVV10's lattice, as a stoichiometric and nonpolar one whose ending the learned potential PET-MAD chose. Both its sides were relaxed in r²SCAN+rVV10 before its lowest atoms were held. Its ions start in high spin, all parallel. The searches for lower electronic states keep that order, and no Hubbard U is used. For this record DFT relaxed all but the 30 held atoms of the slab's 90 (Cu₃₀Cl₆₀), in a periodic cell of 13.04 by 13.04 Å at 101° (1.67 nm²) that is 27.5 Å high.", "dft": "Plane-wave PAW DFT in our DFT code, with a cutoff of 570 eV (around which the plane waves fade out), the Γ point alone, Gaussian smearing of 0.02 eV and a dipole correction. Each gas is one molecule in a box, at the same cutoff. Structures were converged on r²SCAN+rVV10's own forces, to 0.03 eV/Å unless a doubt says otherwise, by our optimiser, in which a learned potential only chooses the next point. Each energy is then a single point with a search for lower electronic states, magnetic ones included. The values in HSE06-D3(BJ), rev-vdW-DF2 and RPBE are such single points on r²SCAN+rVV10's structures, and not those methods' own minima or saddles. RPBE has no dispersion term, so can put a state that dispersion binds, as it does a large adsorbed molecule, far too high.", "search": "Each changed surface was searched with the potential PET-MAD-S 1.6, learned from r²SCAN without spin, with D3(BJ) added, in 144 to 480 relaxations from random starts, short hot dynamics, ligands placed anew and hops of anions. The lowest forms were then annealed and ranked again by a second learned potential, for further starts. Only forms in which every ligand is whole and bonded to the reacting atom, and no other metal atom has moved by over 1.6 Å, were counted. Those counts include a deeper search, from new starts and with more moves of anions, for the surface without its Cu atom and 2 Cl. The vacancy was also searched without the limit on moves, which gained 0.1 eV at most. Molecules' shapes and spins were searched with the learned potential OrbMol-v2. DFT relaxed the lowest one or few of each, and its own lowest is given. A lower form may exist.", "crystal": "The bulk crystal is CuCl₂ in the space group C2/m, relaxed in r²SCAN+rVV10, with a 7×7×4 mesh of k-points. It starts as a ferromagnet, and its largest moment in μB ends at 0.7 in HSE06-D3(BJ), 0.5 in RPBE, 0.5 in rev-vdW-DF2 and 0.6 in r²SCAN+rVV10."}, "known_errors": ["This sort of step hasn't been checked against measurements on surfaces.", "A search with twice the effort and another seed led DFT to a form of one of the changed surfaces over 0.1 eV lower in 11 of 46 repeated cases (by up to 1.33 eV). Those repeats were made without any deeper search. On halides, slabs with 1.5 to 2.1 times the atoms changed 12 cases' energies by 0.076 eV on average (2.1% of their mean size), and by at most 0.22. VASP, on the same structures and where it found the same total moments, changed 26 cases' energies by 0.035 eV on average (1.3% of their mean size), and by at most 0.18. A finer k-mesh changed 24 cases' energies by 0.007 eV on average (0.2% of their mean size), and by at most 0.08.", "With two or more ligands on the atom, one search alone can miss a far lower form. ", "Molecules and crystals passed our check of the changes between like cases, against measured or tabulated enthalpies, which include the vibrations that these energies lack. r²SCAN+rVV10's mean errors, with their shares of the enthalpies' mean size, were 0.17 eV (5%) for 19 sublimations of halides, 0.10 eV (9%) for 13 gaseous dimers and adducts, 0.31 eV (33%) for 9 gas reactions that each exchange two to four F for Cl (half of it from InF₃ alone) and 0.33 eV (35%) for 4 reactions that form gaseous acetylacetonates. In the first two groups its values mostly lie above the enthalpies. On r²SCAN+rVV10's structures the four shares were 4, 8, 50 and 52% in HSE06-D3(BJ); 11, 10, 39 and 46% in rev-vdW-DF2; 43, 42, 41 and 53% in RPBE; 4, 5, 35 and 24% in ωB97M-V.", "Energies are electronic ones, extrapolated to no smearing, with no zero-point, thermal or entropy terms and no spin–orbit coupling. They hold for this slab and coverage, and the slab's size wasn't varied for this case.", "These are differences between minima. No barrier was calculated, nor any decomposition of the ligands, and each gas is the one written molecule, though some would condense or form larger ones."], "values": [{"quantity": "energy to take up the last ligand", "definition": "[the starting surface] + en → [the surface with 1 en on its Cu atom]", "eV": {"r²SCAN+rVV10": -0.99, "HSE06-D3(BJ)": -0.89, "rev-vdW-DF2": -1.44, "RPBE": -0.22}, "agreement": "The 3 methods with dispersion agree on the sign, and span 0.55 eV, or 56% of r²SCAN+rVV10's value. RPBE, without dispersion, has the same sign as r²SCAN+rVV10."}, {"quantity": "energy for the atom to leave with its ligands", "definition": "[the surface with 1 en on its Cu atom] → [the surface without its Cu atom and 2 Cl] + CuCl₂(en)", "eV": {"r²SCAN+rVV10": 2.63, "HSE06-D3(BJ)": 2.68, "rev-vdW-DF2": 2.67, "RPBE": 0.39}, "agreement": "The 3 methods with dispersion agree on the sign, and span 0.05 eV, or 2% of r²SCAN+rVV10's value. RPBE, without dispersion, has the same sign as r²SCAN+rVV10."}, {"quantity": "energy for the atom to leave as its plain halide", "definition": "[the starting surface] → [the surface without its Cu atom and 2 Cl] + CuCl₂", "eV": {"r²SCAN+rVV10": 3.57, "HSE06-D3(BJ)": 3.71, "rev-vdW-DF2": 2.79, "RPBE": 1.26}, "agreement": "The 3 methods with dispersion agree on the sign, and span 0.92 eV, or 26% of r²SCAN+rVV10's value. RPBE, without dispersion, has the same sign as r²SCAN+rVV10."}, {"quantity": "energy of the whole removal from this site", "definition": "[the starting surface] + en → [the surface without its Cu atom and 2 Cl] + CuCl₂(en)", "eV": {"r²SCAN+rVV10": 1.63, "HSE06-D3(BJ)": 1.79, "rev-vdW-DF2": 1.23, "RPBE": 0.17}, "agreement": "The 3 methods with dispersion agree on the sign, and span 0.56 eV, or 34% of r²SCAN+rVV10's value. RPBE, without dispersion, has the same sign as r²SCAN+rVV10."}, {"quantity": "energy of the whole removal from the bulk crystal", "definition": "[one Cu atom's share of the bulk crystal] + en → CuCl₂(en)", "eV": {"r²SCAN+rVV10": 0.08, "HSE06-D3(BJ)": 0.19, "rev-vdW-DF2": 0.0, "RPBE": -0.55}, "agreement": "The 3 methods with dispersion span 0.19 eV. RPBE, without dispersion, has the opposite sign to r²SCAN+rVV10."}], "notes": ["In 3 of the slabs the program warned of a lower magnetic state than the order that is kept.", "With 1 en, the Cu atom has moved 2.4 Å from its site, and is already partly removed.", "In RPBE and rev-vdW-DF2 a slab has next to no gap where r²SCAN+rVV10 gives it one, so those values are less sure.", "HSE06-D3(BJ)'s values are less sure, since the program warned of the surface with 1 en on its Cu atom and the surface without its Cu atom and 2 Cl (lower energy magnetic state).", "rev-vdW-DF2's values are less sure, since the program warned of the starting surface, the surface with 1 en on its Cu atom, the surface without its Cu atom and 2 Cl and CuCl₂ (lower energy magnetic state, changed order, unconfirmed state, fractionally occupied shell).", "RPBE's values are less sure, since the program warned of the starting surface, the surface with 1 en on its Cu atom, the surface without its Cu atom and 2 Cl and CuCl₂ (lower energy magnetic state, changed orbitals)."], "states": {"about": "All of these are r²SCAN+rVV10's, unless a key names another method. An atom's number is its place in the cell, and a bonded neighbour is any atom within about 1.3 times the sum of the covalent radii. Atoms' moments are Hirshfeld's. A slab's gap and edges are those of the whole thin slab at its k-points, surface states and underside included, so they aren't the material's own. Where a molecule has no bound empty level, its LUMO is a state of its box. The dipole is the whole cell's, and is positive where its positive end is on top. Numbers differ from state to state. Positions are those of the reacting atom, its ligands and their bonded neighbours, or of the atoms around a vacancy, with the vacuum along +z.", "each": [{"state": "the starting surface", "formula": "Cu₃₀Cl₆₀", "bonded_neighbours_Å": {"Cu22": "Cl46 2.28, Cl54 2.28, Cl73 2.28, Cl81 2.28"}, "bonds_that_tie_it_to_the_surface_Å": {"Cu22": [2.28, 2.28, 2.28, 2.28]}, "bader_charges_e": {"Cu22": 1.01}, "moments_muB": {"cell": 30.0, "Cu22": 0.58, "sizes on the other Cu": "0.58 to 0.58"}, "gap_eV": {"r²SCAN+rVV10": 0.87, "HSE06-D3(BJ)": 2.53}, "band_edges_from_the_vacuum_eV": {"r²SCAN+rVV10": {"highest_filled": -7.12, "lowest_empty": -6.25}, "HSE06-D3(BJ)": {"highest_filled": -7.99, "lowest_empty": -5.46}}, "dipole_e_Å": 0.0, "positions_Å": "Cu22 5.84 7.99 13.11; Cl46 7.50 8.77 11.75; Cl54 5.40 6.21 11.75; Cl73 6.27 9.77 14.47; Cl81 4.18 7.21 14.47"}, {"state": "the surface with 1 en on its Cu atom", "formula": "Cu₃₀C₂H₈N₂Cl₆₀", "other_starts_relaxed_by_dft_lie_higher_by_eV": [0.17, 0.52, 1.03], "bonded_neighbours_Å": {"Cu22": "N94 2.03, N91 2.04, Cl73 2.27, Cl87 2.28, Cl55 2.56"}, "bonds_that_tie_it_to_the_surface_Å": {"Cu22": [2.27, 2.28, 2.56]}, "ligands'_bonds_to_metal_atoms_Å": ["en: N91–Cu22 2.04, N94–Cu22 2.03"], "rise_from_its_starting_place_Å": 2.36, "bader_charges_e": {"Cu22": 1.03, "N91": -1.07, "N94": -1.07, "sum over the ligands": 0.37}, "moments_muB": {"cell": 30.0, "Cu22": 0.6, "sizes on the other Cu": "0.57 to 0.60"}, "gap_eV": {"r²SCAN+rVV10": 0.58, "HSE06-D3(BJ)": 2.27}, "band_edges_from_the_vacuum_eV": {"r²SCAN+rVV10": {"highest_filled": -5.18, "lowest_empty": -4.6}, "HSE06-D3(BJ)": {"highest_filled": -6.01, "lowest_empty": -3.74}}, "dipole_e_Å": 1.79, "positions_Å": "Cu22 6.05 7.83 15.47; Cl55 7.83 6.36 14.38; Cl73 6.15 9.90 14.54; Cl87 4.03 7.30 14.56; N91 7.48 8.41 16.80; C92 7.33 7.64 18.05; C93 6.93 6.22 17.68; N94 5.77 6.30 16.77; H95 7.42 9.41 16.95; H96 8.37 8.24 16.34; H97 8.25 7.64 18.64; H98 6.55 8.11 18.64; H99 7.74 5.73 17.13; H100 6.72 5.63 18.57; H101 4.90 6.46 17.27; H102 5.65 5.44 16.23"}, {"state": "en", "formula": "C₂H₈N₂", "other_starts_relaxed_by_dft_lie_higher_by_eV": [0.15], "bader_charges_e": {"N4": -1.04}}, {"state": "the surface without its Cu atom and 2 Cl", "formula": "Cu₂₉Cl₅₈", "other_starts_relaxed_by_dft_lie_higher_by_eV": [0.18, 0.59], "bonded_neighbours_Å": {"Cl53": "Cu24 2.13, Cu10 2.65", "Cl45": "Cu18 2.13, Cu6 2.65", "Cu24": "Cl53 2.13, Cl84 2.23, Cl61 2.26, Cl81 2.55", "Cu18": "Cl45 2.13, Cl69 2.23, Cl39 2.26, Cl70 2.55", "Cu10": "Cl54 2.27, Cl51 2.28, Cl62 2.29, Cl59 2.32, Cl53 2.65", "Cu6": "Cl54 2.27, Cl51 2.28, Cl46 2.29, Cl43 2.32, Cl45 2.65"}, "moments_muB": {"cell": 29.0, "sizes on the other Cu": "0.57 to 0.59"}, "gap_eV": {"r²SCAN+rVV10": 0.5, "HSE06-D3(BJ)": 2.05}, "dipole_e_Å": 0.07, "positions_Å": "Cu6 9.26 7.32 13.03; Cu10 7.19 4.78 13.03; Cu18 7.91 10.75 12.78; Cu24 3.55 5.42 12.78; Cl45 7.45 8.87 11.88; Cl53 5.30 6.25 11.88"}, {"state": "CuCl₂(en)", "formula": "CuC₂H₈N₂Cl₂", "other_starts_relaxed_by_dft_lie_higher_by_eV": [0.07], "bonded_neighbours_Å": {"Cu1": "N4 2.12, N7 2.12, Cl3 2.15, Cl2 2.15"}, "bader_charges_e": {"Cu1": 0.99, "Cl2": -0.64, "Cl3": -0.64, "N4": -1.06, "N7": -1.06}, "moments_muB": {"molecule": 1.0, "Cu1": 0.63, "Cl2": 0.12, "Cl3": 0.12}, "homo_lumo_gap_eV": {"r²SCAN+rVV10": 1.05, "HSE06-D3(BJ)": 3.17}, "positions_Å": "Cu1 7.89 8.55 9.97; Cl2 7.31 6.49 9.88; Cl3 8.10 10.51 10.82; N4 7.29 9.11 8.02; C5 8.42 8.72 7.17; C6 9.74 9.08 7.85; N7 9.84 8.39 9.15; H8 6.44 8.62 7.76; H9 7.12 10.11 7.99; H10 8.39 9.19 6.18; H11 8.36 7.64 7.03; H12 9.76 10.15 8.05; H13 10.57 8.83 7.18; H14 10.07 7.41 9.04; H15 10.52 8.83 9.75"}, {"state": "CuCl₂", "formula": "CuCl₂", "bonded_neighbours_Å": {"Cu1": "Cl2 2.03, Cl3 2.03"}, "bader_charges_e": {"Cu1": 0.87, "Cl3": -0.43}, "moments_muB": {"molecule": 1.0, "Cu1": 0.49, "Cl2": 0.26, "Cl3": 0.26}}]}, "run_times": ["r²SCAN+rVV10 relaxation in our DFT code, with the learned potential PET-MAD choosing the steps, 12 runs (87 to 102 atoms): 189 to 1,264 s each on 16 vCPUs (AMD EPYC, Intel Xeon).", "r²SCAN+rVV10 single point in our DFT code, with a search for lower electronic states, 12 runs (87 to 102 atoms): 120 to 644 s each on 16 vCPUs (AMD EPYC, Intel Xeon).", "search for low forms with the learned potential PET-MAD and D3(BJ), 5 runs (87 to 102 atoms): 617 to 1,837 s each on 16 vCPUs (AMD EPYC, Intel Xeon).", "search for low forms with the learned potential PET-MAD and D3(BJ) (90 atoms): 885 s on 32 vCPUs (Intel Xeon).", "rev-vdW-DF2 single point in our DFT code, with a search for lower electronic states, 4 runs (87 to 102 atoms): 92 to 1,851 s each on 16 vCPUs (AMD EPYC, Intel Xeon).", "RPBE single point in our DFT code, with a search for lower electronic states, 4 runs (87 to 102 atoms): 75 to 350 s each on 16 vCPUs (AMD EPYC, Intel Xeon Platinum 8488C).", "HSE06-D3(BJ) single point in our DFT code, with a search for lower electronic states, 3 runs (87 to 90 atoms): 19 to 24 s each on one H200.", "anneals by molecular dynamics, and relaxations with a learned potential, and not DFT, 3 runs (87 to 102 atoms): 73 to 106 s each on one shared H100.", "HSE06-D3(BJ) single point in our DFT code, with a search for lower electronic states (102 atoms): 41 s on one H100.", "search for a molecule's low forms with the learned potential OrbMol-v2, 3 runs (3 to 15 atoms): 11 to 31 s each on 8 vCPUs (AMD EPYC, Intel Xeon).", "r²SCAN+rVV10 relaxation of a molecule in our DFT code, with the learned potential OrbMol-v2 choosing the steps, 5 runs (3 to 15 atoms): 18 to 233 s each on 16 vCPUs (AMD EPYC, Intel Xeon).", "r²SCAN+rVV10 single point of a molecule in our DFT code, with a search for lower electronic states, 3 runs (3 to 12 atoms): 40 to 78 s each on 8 vCPUs (AMD EPYC).", "rev-vdW-DF2 single point of a molecule in our DFT code, with a search for lower electronic states, 2 runs (3 to 12 atoms): 26 to 66 s each on 8 vCPUs (AMD EPYC).", "RPBE single point of a molecule in our DFT code, with a search for lower electronic states, 2 runs (3 to 12 atoms): 15 to 74 s each on 8 vCPUs (AMD EPYC).", "HSE06-D3(BJ) single point of a molecule in our DFT code, with a search for lower electronic states (12 atoms): 32 s on 8 vCPUs (AMD EPYC).", "ωB97M-V single point of a molecule in our DFT code, with a search for lower electronic states (12 atoms): 86 s on 8 vCPUs (AMD EPYC).", "r²SCAN+rVV10 single point of a molecule in our DFT code, with a search for lower electronic states, 2 runs (15 atoms): 65 to 82 s each on 16 vCPUs (AMD EPYC, Intel Xeon).", "rev-vdW-DF2 single point of a molecule in our DFT code, with a search for lower electronic states (15 atoms): 47 s on 16 vCPUs (AMD EPYC).", "RPBE single point of a molecule in our DFT code, with a search for lower electronic states (15 atoms): 56 s on 16 vCPUs (AMD EPYC).", "HSE06-D3(BJ) single point of a molecule in our DFT code, with a search for lower electronic states (15 atoms): 83 s on 16 vCPUs (Intel Xeon).", "ωB97M-V single point of a molecule in our DFT code, with a search for lower electronic states (15 atoms): 290 s on 16 vCPUs (Intel Xeon).", "HSE06-D3(BJ) single point of a molecule in our DFT code, with a search for lower electronic states (3 atoms): 17 s on one H200.", "ωB97M-V single point of a molecule in our DFT code, with a search for lower electronic states (3 atoms): 19 s on one H200.", "r²SCAN+rVV10 single point of the bulk crystal in our DFT code, with a search for lower electronic states (3 atoms): 8 s on 16 vCPUs (AMD EPYC).", "rev-vdW-DF2 single point of the bulk crystal in our DFT code, with a search for lower electronic states (3 atoms): 7 s on 16 vCPUs (AMD EPYC).", "RPBE single point of the bulk crystal in our DFT code, with a search for lower electronic states (3 atoms): 7 s on 16 vCPUs (AMD EPYC).", "HSE06-D3(BJ) single point of the bulk crystal in our DFT code, with a search for lower electronic states (3 atoms): 12 s on one H100."]}